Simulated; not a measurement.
{"material": "amorphous SiO₂/largely crystalline HfO₂ with an oxide layer of 75% Ba and 25% Yb", "family": "dipole layers between amorphous silica and largely crystalline hafnia", "design": {"dopant": "Yb", "codopant": "Ba", "share": 75}, "added_cations_1e14_per_cm2": {"Ba": 5.44, "Yb": 1.81}, "method": "Learned potentials made this structure. NEP89 quenched the two films, and PET-MAD relaxed them, and then, with every mass set to 25 u, melted the middle of the stack at 5000 K, held it at 3200 K for 4.5 ps, cooled it to 1400 K in 9 ps and then to 100 K, and relaxed it. r²SCAN in VASP at 420 eV (PAW, Γ point, dipole correction) then relaxed it for up to 12 steps, towards 0.12 eV/Å. Atoms tagged 0 stayed where the potentials put them, and those tagged 2 moved as one body. A threshold shift is the vacuum step of a blank, which is the same stack with a layer of HfO₂, less this stack's. The learned potential is poor for open 4f shells, so it melted Lu in place of Yb, and only the DFT relaxation tells the two apart. There Yb is trivalent, with its 4f electrons held in the core, so their levels are left out of the gap. Our DFT code has no PAW file of Eu, Gd or Yb with 4f in the core, so VASP calculated these cells. The undoped ones are our DFT code's.", "check_against_measurements": "This method missed its check: for six elements, differences between mean shifts were 0.32 V off, where 0.25 was allowed and predicting no change gives 0.44. That supports a large change's direction, and not its size. The other quantities are unchecked. No measured shift was compared for Ba. No measured shift was compared for Yb.", "limits": "There is no silicon channel, gate metal or fixed charge, and the layer was put at the interface by hand. The potentials have no explicit long-range electrostatics. PET-MAD's energies favour large dipoles more than r²SCAN's do, so it probably exaggerates differences between layers. The slab's free faces can set its gap. The melt's height is fixed by an assumed volume for each oxide, which the added thickness mostly repeats.", "note": "This is one small glass. Its step scatters from glass to glass by 0.6 to 1.2 V, depending on the layer, so only the mean of many is a prediction. A state's shares are of its weight inside VASP's PAW spheres, and another division would give other shares.", "zero_of_the_shifts": "The blank only adds HfO₂ to HfO₂, which should shift nothing, yet its vacuum step lies 0.26 ± 0.05 V from that of the stack with no layer, for an unknown cause. So the zero of these shifts is unsure by about that much, and those from the blank were mostly more negative than the measured ones.", "threshold_shift_of_all_cells_V": {"mean": -1.179, "standard_error": 0.086, "cells": 127, "mean_from_the_stack_with_no_layer": -0.911}, "r2SCAN": {"vacuum_step_hafnia_less_silica_eV": -2.174, "slab_gap_eV": 3.184, "highest_filled_state_shares": {"O": 0.97, "Si": 0.0, "Hf": 0.0, "Ba": 0.01, "Yb": 0.02}, "lowest_empty_state_shares": {"O": 0.16, "Si": 0.0, "Hf": 0.84, "Ba": 0.0, "Yb": 0.0}, "threshold_shift_V": 0.823, "largest_force_left_eV_per_angstrom": 0.357, "dopants": {"Ba": {"effective_coordination_number": 5.41, "oxygen_bond_angstrom": 2.71, "share_of_its_oxygens_on_Si": 0.31, "share_of_its_oxygens_on_Hf": 0.69}, "Yb": {"effective_coordination_number": 5.0, "oxygen_bond_angstrom": 2.18, "share_of_its_oxygens_on_Si": 0.33, "share_of_its_oxygens_on_Hf": 0.67}}, "Si_O_Si_bridges": 46, "oxygens_on_one_Si": 5, "O_O_bonds": 0}, "structure_from_the_learned_potentials": {"cell_angstrom": [10.5, 10.5, 29.0], "elements": "O O O O Si O O Si O Si O Si O O O O O Si Si O O Si Si Si O Si O O O Si O O O Si Si O O O Si O Si O O Si O Si O O Si O O O O O Si O O O O O O Si O Si Si O O O Si O O Si O O Hf O O O O O Hf O Hf Hf O O O Hf Hf O Hf Hf O O Hf Hf O O O O O O O O O Hf O O Hf Hf O O O O O O O Hf O O O Hf Hf Hf O Hf Hf O O O Hf O O O Hf O O O Hf O Hf O Hf O O Ba O Yb O Yb O O O Ba O O Ba Ba Ba Ba O", "tags": "11101010110011101010101001111111010100000111000000000001100111001111000111221212221211212222211111112212122121221211212111211122221221122111212211111111111111111", "positions_angstrom": [[2.528, 6.563, 11.693], [7.583, 8.139, 9.572], [9.722, 2.354, 11.881], [5.884, 2.443, 5.35], [0.577, 1.643, 11.345], [0.564, 1.267, 5.265], [7.029, 2.28, 11.769], [8.22, 1.629, 8.15], [9.0, 6.112, 9.211], [3.022, 5.878, 10.168], [4.979, 0.571, 7.116], [3.121, 4.092, 7.533], [4.314, 3.473, 15.039], [0.826, 9.015, 9.979], [2.807, 9.48, 11.973], [8.508, 2.124, 5.11], [0.567, 8.122, 12.482], [9.2, 8.319, 5.727], [1.702, 8.207, 8.856], [8.0, 7.351, 5.121], [5.668, 0.795, 9.831], [5.835, 0.018, 8.368], [7.397, 8.238, 11.209], [1.862, 1.843, 8.627], [3.276, 1.653, 5.481], [4.387, 7.933, 8.835], [8.442, 2.061, 9.653], [3.307, 4.865, 8.883], [0.03, 5.725, 11.425], [1.07, 6.521, 12.432], [8.292, 4.375, 11.007], [1.794, 6.669, 9.322], [7.012, 6.582, 7.398], [9.049, 5.803, 10.807], [3.934, 6.487, 6.02], [3.143, 8.924, 9.082], [9.583, 1.3, 7.347], [5.411, 6.386, 5.326], [4.66, 1.943, 6.3], [0.157, 7.94, 5.078], [6.974, 6.236, 5.797], [0.488, 0.158, 11.98], [3.134, 2.096, 9.634], [8.398, 2.789, 11.069], [1.915, 0.639, 7.536], [9.534, 1.0, 5.743], [1.792, 3.168, 7.665], [2.84, 7.321, 5.161], [8.152, 7.243, 8.358], [7.395, 0.229, 7.962], [2.162, 9.77, 5.275], [4.149, 7.168, 7.462], [7.429, 4.682, 5.479], [3.195, 5.057, 6.245], [1.643, 8.293, 5.658], [4.537, 2.298, 11.821], [4.426, 6.81, 10.015], [9.048, 9.944, 5.476], [7.467, 2.858, 7.392], [8.142, 6.821, 11.697], [3.43, 4.467, 11.166], [5.779, 1.302, 11.345], [4.41, 3.12, 7.389], [1.981, 0.748, 5.89], [3.21, 2.879, 11.061], [0.659, 1.635, 9.714], [5.575, 8.972, 8.581], [1.876, 2.448, 11.893], [7.337, 3.072, 5.784], [9.196, 7.953, 7.33], [1.437, 8.235, 7.255], [1.283, 9.275, 11.544], [5.949, 4.267, 18.504], [7.273, 1.293, 15.102], [2.196, 0.454, 23.494], [0.444, 6.853, 23.918], [4.131, 0.508, 19.675], [2.2, 9.701, 21.91], [7.477, 2.844, 20.282], [5.697, 9.708, 21.906], [9.195, 0.456, 23.492], [5.697, 7.182, 22.107], [2.917, 7.127, 18.635], [5.696, 0.458, 23.491], [3.993, 5.724, 19.76], [3.74, 6.312, 17.009], [5.696, 1.932, 22.1], [5.446, 7.506, 16.252], [7.448, 8.295, 22.39], [7.447, 4.413, 23.863], [5.696, 5.708, 23.495], [0.448, 3.041, 22.392], [3.948, 4.412, 23.867], [2.248, 8.911, 18.065], [6.423, 0.042, 16.635], [4.54, 4.24, 16.823], [2.794, 3.721, 17.761], [3.866, 8.334, 20.19], [6.922, 8.833, 15.739], [0.589, 8.74, 20.295], [0.446, 4.411, 23.863], [9.197, 7.176, 22.097], [9.151, 6.269, 16.822], [7.45, 6.855, 23.917], [5.22, 2.127, 17.341], [7.447, 3.045, 22.389], [2.196, 7.174, 22.104], [0.175, 2.011, 15.664], [3.945, 8.293, 22.394], [7.679, 5.084, 17.073], [7.447, 9.663, 23.865], [0.445, 9.66, 23.861], [7.027, 8.14, 20.247], [2.197, 1.924, 22.102], [3.936, 3.082, 20.284], [8.436, 0.363, 17.16], [3.944, 6.854, 23.922], [6.032, 6.013, 19.801], [9.198, 1.927, 22.102], [5.167, 9.126, 17.663], [0.482, 3.398, 20.217], [9.059, 3.964, 19.818], [3.946, 3.044, 22.392], [5.521, 9.48, 19.645], [6.655, 0.506, 19.001], [2.18, 9.966, 19.791], [2.196, 5.704, 23.495], [5.696, 4.46, 21.908], [3.946, 1.604, 23.918], [3.948, 9.662, 23.867], [2.353, 4.24, 19.686], [7.445, 1.605, 23.916], [9.194, 9.704, 21.907], [6.032, 5.536, 15.891], [5.515, 2.212, 19.307], [9.197, 4.454, 21.906], [0.446, 1.602, 23.921], [6.353, 6.801, 18.069], [8.855, 2.133, 16.209], [8.175, 3.906, 15.57], [9.196, 5.707, 23.489], [1.196, 0.888, 18.989], [0.447, 8.29, 22.389], [2.199, 4.453, 21.911], [4.561, 7.6, 14.492], [9.312, 7.803, 18.718], [8.11, 5.606, 19.494], [5.457, 1.85, 14.217], [1.399, 5.913, 18.93], [4.522, 9.159, 13.084], [5.913, 8.094, 11.876], [5.723, 0.322, 12.606], [1.099, 5.919, 13.883], [2.458, 1.087, 16.734], [8.137, 9.529, 11.747], [4.744, 0.229, 15.227], [5.145, 5.71, 12.878], [9.29, 0.612, 19.656], [9.02, 9.69, 13.883], [0.669, 4.854, 15.932], [8.935, 3.342, 17.939]]}, "structure_after_r2SCAN": {"cell_angstrom": [10.5, 10.5, 29.0], "elements": "O O O O Si O O Si O Si O Si O O O O O Si Si O O Si Si Si O Si O O O Si O O O Si Si O O O Si O Si O O Si O Si O O Si O O O O O Si O O O O O O Si O Si Si O O O Si O O Si O O Hf O O O O O Hf O Hf Hf O O O Hf Hf O Hf Hf O O Hf Hf O O O O O O O O O Hf O O Hf Hf O O O O O O O Hf O O O Hf Hf Hf O Hf Hf O O O Hf O O O Hf O O O Hf O Hf O Hf O O Ba O Yb O Yb O O O Ba O O Ba Ba Ba Ba O", "tags": "11101010110011101010101001111111010100000111000000000001100111001111000111221212221211212222211111112212122121221211212111211122221221122111212211111111111111111", "positions_angstrom": [[2.427, 6.547, 11.684], [7.684, 8.189, 9.566], [9.773, 2.453, 11.877], [5.884, 2.443, 5.35], [0.574, 1.628, 11.348], [0.564, 1.267, 5.265], [7.086, 2.05, 11.829], [8.22, 1.629, 8.15], [8.91, 6.027, 9.182], [2.923, 5.871, 10.162], [4.979, 0.571, 7.116], [3.121, 4.092, 7.533], [3.906, 2.568, 14.798], [0.769, 9.087, 9.877], [2.656, 9.372, 12.005], [8.508, 2.124, 5.11], [0.393, 8.037, 12.251], [9.2, 8.319, 5.727], [1.676, 8.224, 8.84], [8.0, 7.351, 5.121], [5.666, 0.847, 9.772], [5.835, 0.018, 8.368], [7.471, 8.238, 11.192], [1.862, 1.843, 8.627], [3.276, 1.653, 5.481], [4.378, 7.923, 8.844], [8.45, 2.054, 9.657], [3.281, 4.897, 8.862], [-0.004, 5.541, 11.331], [0.95, 6.469, 12.334], [8.143, 4.304, 11.04], [1.718, 6.685, 9.324], [7.012, 6.582, 7.398], [9.002, 5.686, 10.76], [3.934, 6.487, 6.02], [3.131, 8.908, 9.098], [9.583, 1.3, 7.347], [5.411, 6.386, 5.326], [4.66, 1.943, 6.3], [0.157, 7.94, 5.078], [6.974, 6.236, 5.797], [0.407, 0.146, 11.925], [3.129, 2.067, 9.634], [8.381, 2.703, 11.107], [1.915, 0.639, 7.536], [9.534, 1.0, 5.743], [1.792, 3.168, 7.665], [2.84, 7.321, 5.161], [8.152, 7.243, 8.358], [7.395, 0.229, 7.962], [2.162, 9.77, 5.275], [4.149, 7.168, 7.462], [7.429, 4.682, 5.479], [3.195, 5.057, 6.245], [1.643, 8.293, 5.658], [4.662, 2.499, 11.656], [4.362, 6.786, 10.026], [9.048, 9.944, 5.476], [7.467, 2.858, 7.392], [8.157, 6.749, 11.669], [3.237, 4.46, 11.133], [5.717, 1.286, 11.305], [4.41, 3.12, 7.389], [1.981, 0.748, 5.89], [3.196, 2.861, 11.054], [0.658, 1.684, 9.718], [5.575, 8.968, 8.631], [1.919, 2.349, 11.939], [7.337, 3.072, 5.784], [9.196, 7.953, 7.33], [1.437, 8.235, 7.255], [1.156, 9.269, 11.47], [5.773, 3.376, 18.049], [7.319, 0.09, 14.746], [2.02, -0.432, 22.948], [0.268, 5.966, 23.372], [3.987, -0.358, 19.161], [2.024, 8.815, 21.364], [7.303, 1.934, 19.756], [5.521, 8.822, 21.36], [9.019, -0.431, 22.946], [5.521, 6.295, 21.561], [2.733, 6.289, 18.15], [5.52, -0.428, 22.944], [3.848, 4.878, 19.202], [3.526, 5.493, 16.507], [5.52, 1.045, 21.554], [5.259, 6.599, 15.792], [7.272, 7.409, 21.844], [7.271, 3.526, 23.317], [5.52, 4.821, 22.949], [0.272, 2.154, 21.846], [3.772, 3.526, 23.32], [2.086, 8.055, 17.542], [6.415, -0.988, 16.251], [4.276, 3.466, 16.438], [2.548, 2.88, 17.298], [3.68, 7.491, 19.685], [6.941, 7.776, 15.51], [0.402, 7.901, 19.744], [0.271, 3.524, 23.317], [9.021, 6.29, 21.551], [8.983, 5.1, 16.225], [7.274, 5.969, 23.371], [5.079, 1.32, 16.842], [7.271, 2.158, 21.843], [2.021, 6.287, 21.558], [0.027, 1.319, 15.165], [3.769, 7.407, 21.848], [7.413, 4.088, 16.585], [7.271, 8.776, 23.319], [0.269, 8.774, 23.314], [6.842, 7.235, 19.704], [2.021, 1.037, 21.556], [3.768, 2.226, 19.75], [8.526, -0.63, 16.757], [3.768, 5.967, 23.376], [5.886, 5.128, 19.302], [9.022, 1.04, 21.556], [5.012, 8.15, 17.23], [0.309, 2.521, 19.698], [8.892, 3.048, 19.288], [3.77, 2.158, 21.846], [5.349, 8.614, 19.152], [6.495, -0.398, 18.435], [2.023, 9.112, 19.248], [2.02, 4.818, 22.949], [5.52, 3.573, 21.362], [3.77, 0.717, 23.372], [3.772, 8.776, 23.321], [2.161, 3.39, 19.191], [7.27, 0.719, 23.369], [9.018, 8.818, 21.361], [5.788, 4.656, 15.382], [5.352, 1.34, 18.788], [9.022, 3.567, 21.36], [0.27, 0.716, 23.375], [6.252, 5.817, 17.544], [8.743, 1.167, 15.796], [7.43, 2.65, 15.16], [9.02, 4.82, 22.943], [1.084, 0.052, 18.464], [0.272, 7.404, 21.843], [2.023, 3.566, 21.365], [4.571, 6.986, 14.032], [9.18, 6.815, 18.071], [7.947, 4.68, 18.982], [5.622, 1.319, 14.305], [1.231, 5.079, 18.472], [4.442, 8.838, 12.929], [5.96, 8.01, 11.704], [5.389, 0.231, 12.437], [0.755, 6.016, 13.838], [2.36, 0.322, 16.14], [8.203, 9.417, 11.909], [4.806, -0.601, 14.928], [5.538, 5.433, 12.23], [9.195, -0.32, 19.168], [9.036, 8.553, 13.986], [0.678, 3.996, 15.195], [8.742, 2.437, 17.42]]}, "run_times": ["melt and quench of 2 cells with the learned potential PET-MAD, 64 runs (161 atoms): 2,278 to 5,481 s each on 4 vCPUs (AMD EPYC, Intel Xeon).", "r²SCAN relaxation in VASP, 127 runs (161 atoms): 1,347 to 9,140 s each on 16 vCPUs (AMD EPYC, Intel Xeon).", "HSE06 single point in VASP, 4 runs (161 atoms): 1,898 to 2,344 s each on 16 vCPUs (AMD EPYC)."]}